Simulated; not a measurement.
{"formula": "Ca2CuSb2", "space_group": "Cmc2_1", "property": "electric field gradients and quadrupole couplings", "method": {"name": "r²SCAN+rVV10", "program": "dft", "known_error": "In our tests on 74 crystals, 83 quadrupole couplings of various elements lay typically 10% from the measured ones, and within 25% four times in five, though small ones can be far off."}, "notes": ["The gradients are for atoms at rest. Vzz is the tensor's principal value of largest size. A coupling is the size of eQVzz/h, for the isotope's tabulated quadrupole moment Q (Stone, IAEA, INDC(NDS)-0833, 2021). A site's number counts its element's sites in the structure's order.", "Spin–orbit coupling is left out, which can move the gradients at and beside Sb. In our tests it moved some heavy elements' by next to nothing, and Bi's in Bi₂Se₃ by over half."], "caution": "Some of these results are doubtful; see the notes after them.", "values": {"sites": {"Ca1": {"Vzz_1e21_V_per_m2": 0.78, "asymmetry": 0.92, "isotope": "43Ca", "quadrupole_coupling_size_MHz": 0.767, "highest_NQR_line_MHz": 0.149}, "Ca2": {"Vzz_1e21_V_per_m2": 2.24, "asymmetry": 0.25, "isotope": "43Ca", "quadrupole_coupling_size_MHz": 2.21, "highest_NQR_line_MHz": 0.47}, "Cu": {"Vzz_1e21_V_per_m2": -1.26, "asymmetry": 0.6, "Vzz_axis": "along a", "isotope": "63Cu", "quadrupole_coupling_size_MHz": 6.69, "highest_NQR_line_MHz": 3.54}, "Sb1": {"Vzz_1e21_V_per_m2": -9.58, "asymmetry": 0.04, "isotope": "121Sb", "quadrupole_coupling_size_MHz": 126, "highest_NQR_line_MHz": 37.7}, "Sb2": {"Vzz_1e21_V_per_m2": 16.8, "asymmetry": 0.83, "isotope": "121Sb", "quadrupole_coupling_size_MHz": 221, "highest_NQR_line_MHz": 60.1}}}, "structure": {"cell": {"a": 4.518, "b": 16.514, "c": 7.139}, "sites": [["Ca", "4a", 0, 0.016, 0], ["Ca", "4a", 0, 0.2088, 0.2839], ["Cu", "4a", 0, 0.4129, 0.1554], ["Sb", "4a", 0, 0.1618, 0.7316], ["Sb", "4a", 0, 0.4308, 0.7793]], "relaxed_in": "r²SCAN+rVV10", "starting_structure": "a calculated one from the Open Quantum Materials Database"}, "ground_state": {"method": "r²SCAN+rVV10", "program": "dft", "energy_above_hull_meV_per_atom": 96, "magnetic_order": "none"}, "notes_on_the_results": {"notes": ["By Löwdin's projections, Cu's d orbitals hold 9.74 electrons, and dxy + dx²−y² − (dxz + dyz)/2 − dz² is +0.01, with z along the axis of Vzz. These counts move charge from anions to cations, so they compare only between sites with like neighbours, and to about 0.03 electron. A positive imbalance makes Vzz more positive, but uneven p orbitals, which aren't counted, often outweigh it.", "At Ca1, Ca2, Sb1 and Sb2, a coarser mesh of k-points may change the gradient by up to a quarter, or by 0.04 × 10²¹ V/m² where it is small.", "Where the asymmetry is near 1, Vzz's sign and axis say little."]}, "run_times": {"this_property": ["r²SCAN+rVV10 single point with electric field gradients, 2 runs (10 atoms): 38 s (756 k-points) and 52 s (1,512 k-points) on 16 vCPUs (Intel Xeon).", "r²SCAN+rVV10 single point (10 atoms, 360 k-points): 14 s on 16 vCPUs (AMD EPYC).", "Together these used 28 vCPU-minutes."]}}